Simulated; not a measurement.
{"formula": "HfTiN", "space_group": "C2/m", "property": "orbital make-up of the electronic states", "method": {"name": "r²SCAN, with Löwdin's projections of the states", "program": "our DFT code", "known_error": "In our tests on 61 crystals, our DFT code and VASP agreed within 0.05 eV on a centre and 1 point on a share nine times in ten, but another choice of orbitals often changes a share by 10 to 60% of itself, and typically moves a centre by 0.1 eV, or by 0.3 for an early metal's d and 0.7 for a metal's p."}, "notes": ["Our DFT code projects the states on free atoms' orbitals, made orthogonal by Löwdin's method, and our own script averages over energy, so counts and shares are approximate.", "A shell's centre is the mean energy of the middle 80% of its filled states, over all its element's atoms, and its marks are the means around their 10% and 90% points. Its count includes its share of the bonds, so a formally empty shell has one too.", "What a shell has below the lowest energy that is counted, as in the 2s bands of N, O and F, is left out, so its count can be short.", "Energies are from the Fermi level, and states are counted down to −12 eV. A shell may have gaps between its marks, so its centre is a mean and needn't be a level. Weight in a distant band can pull a mark far out, and the centre too.", "Densities of states are of both spins, and are converged to about 5%, except beside narrow peaks and in dips. Those at the Fermi level are averaged over about 0.1 eV, so beside a steep edge they take in its tail.", "The rest of the states lies in shells that aren't named, such as most elements' outer s, or in no orbital, as between the atoms. Most metals' empty p shells aren't projected on, so their neighbours' counts and shares take in part of that weight.", "These states are calculated without spin–orbit coupling, which would split Hf 5d."], "values": {"filled_shells": {"Hf 5d": {"electrons_per_atom": 2.7, "centre_eV": -2.22, "lower_mark_eV": -5.8, "upper_mark_eV": -0.3}, "Ti 3d": {"electrons_per_atom": 2.7, "centre_eV": -1.93, "lower_mark_eV": -5.6, "upper_mark_eV": -0.2}, "N 2p": {"electrons_per_atom": 4.1, "centre_eV": -5.27, "lower_mark_eV": -6.4, "upper_mark_eV": -3.8}}, "states_at_the_fermi_level_per_eV_per_atom": 0.77, "mean_states_per_eV_per_atom_in_ranges_from_the_fermi_level": {"−1.5 to 0 eV": 0.78, "−0.3 to 0 eV": 0.75, "0 to 0.3 eV": 0.59, "0 to 1.5 eV": 0.45}, "shares_at_the_fermi_level_percent": {"Ti 3d": 50, "Hf 5d": 36, "N 2p": 4, "the rest": 10}, "states_at_the_fermi_level_per_eV_per_atom_of_its_element": {"Hf 5d": 0.83, "Ti 3d": 1.15, "N 2p": 0.092}}, "structure": {"cell": {"a": 11.218, "b": 3.121, "c": 5.368, "beta": 116.99}, "sites": [["Hf", "4i", 0.1196, 0, 0.2989], ["Ti", "4i", 0.3637, 0, 0.1931], ["N", "4i", 0.2489, 0, 0.7574]], "relaxed_in": "r²SCAN", "starting_structure": "a calculated one from the Alexandria database"}, "ground_state": {"method": "r²SCAN", "program": "our DFT code", "energy_above_hull_meV_per_atom": 36, "magnetic_order": "none"}, "notes_on_the_results": {"notes": ["Within 1.5 eV of the Fermi level the density of states, per eV and atom and averaged over about 0.1 eV, is highest (1.01) at −1.05 eV. It stays above half of that from −1.38 to +0.23 eV. Within 1.5 eV of the Fermi level it is lowest (0.26) at +0.55 eV.", "The remaining notes are on the crystal's structure and ground state.", "Another structure of this formula, one from OQMD in space group Cmmm, lies 17 meV per atom below the crystal."]}, "run_times": {"this_property": ["Our DFT code, r²SCAN single point with density of states (6 atoms, 1,152 k-points, 6,776-point k-mesh for the density of states): 31 s on 16 vCPUs (AMD EPYC)."]}}